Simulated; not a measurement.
{"formula": "Y2AgP2O", "space_group": "C2/m", "property": "Seebeck coefficient against doping and temperature", "of": {"carriers": "electrons"}, "method": {"name": "Boltzmann equation at a constant relaxation time, on r²SCAN's bands with spin–orbit coupling", "program": "The DFT code and BoltzTraP2 26.3.1", "known_error": "In our tests on six undoped semimetals at 300 K, it had the wrong sign in four, and missed the measured coefficients by 9 to 177 μV/K. In later tests with the DFT code on ScAs and WSi₂, whose bands overlap by over 1 eV, it had the right signs, and missed their small coefficients by up to 7 μV/K. In our tests on 18 doped crystals with gaps under 1 eV in r²SCAN, it missed 76 measured coefficients by 24 μV/K in the median, and nine in ten by under 100."}, "notes": ["BoltzTraP2 interpolated the bands from 398 k-points that symmetry leaves distinct, and misses further points near the edges by about 1 meV.", "Each mass is that of one parabolic band with as many electrons and the same conductivity or Seebeck coefficient. Those are of the electrons alone, and count the undoped crystal's own among them.", "While one sign of carrier conducts, the coefficient depends on how the relaxation time changes with energy, and not on its length. The second set of values has scattering in proportion to the density of states, which in doped crystals missed measurements by more, nearly always falling short, and sometimes had the wrong sign.", "The highest power factor is sought among the dopings of 10¹⁷ to 10²¹ per cm³ that give the coefficient the carriers' own sign, and leave the Fermi level within 0.5 eV of the gap.", "Doping only moves the Fermi level in the static crystal's bands, which is crude at 10²¹ per cm³. Phonon drag and polarons are left out, and whether the crystal can be so doped or so heated isn't calculated.", "The remaining notes are on the crystal's structure and ground state.", "r²SCAN puts Cu's and Ag's filled d levels too high, so such a compound's gap is typically 0.6 to 1.1 eV too narrow, and can close."], "caution": "Some of these results are doubtful; see the notes after them.", "values": {"net_doping_per_cm3": [1e+18, 1e+19, 1e+20, 1e+21], "seebeck_coefficient_microvolt_per_K": {"300 K": [-94, -227, -92, -18], "600 K": [-14, -66, -136, -32], "900 K": [-1, -18, -112, -45]}, "seebeck_coefficient_with_scattering_by_density_of_states_microvolt_per_K": {"300 K": [-159, -160, -66, -15], "600 K": [-84, -108, -103, -19], "900 K": [-67, -75, -101, -29]}, "seebeck_coefficient_by_axis_microvolt_per_K": {"best conducting": {"300 K": [-187, -247, -96, -21], "600 K": [-98, -138, -145, -38], "900 K": [-83, -96, -146, -53]}, "second": {"300 K": [-110, -209, -82, 8], "600 K": [0, -51, -121, 7], "900 K": [23, 7, -86, 1]}, "third": {"300 K": [347, -15, -92, -35], "600 K": [288, 281, -31, -50], "900 K": [267, 266, 176, -56]}}, "conductivity_over_relaxation_time_1e18_per_ohm_m_s": {"300 K": [0.32, 0.92, 7.8, 40], "600 K": [2.4, 2.6, 7.2, 39], "900 K": [5.7, 5.8, 8.1, 38]}, "conductivity_over_relaxation_time_by_axis_1e18_per_ohm_m_s": {"best conducting": {"300 K": [0.53, 1.8, 17, 96], "600 K": [4.1, 4.6, 15, 94], "900 K": [9.9, 10, 17, 92]}, "second": {"300 K": [0.31, 0.91, 6.4, 18], "600 K": [2.1, 2.2, 5.8, 17], "900 K": [4.7, 4.7, 6.2, 17]}, "third": {"300 K": [0.12, 0.085, 0.46, 4.8], "600 K": [1.1, 0.86, 0.56, 4.6], "900 K": [2.6, 2.4, 1.4, 4.3]}}, "undoped_seebeck_coefficient_microvolt_per_K": {"300 K": -14, "600 K": -8, "900 K": 1}, "undoped_seebeck_coefficient_with_scattering_by_density_of_states_microvolt_per_K": {"300 K": -122, "600 K": -80, "900 K": -66}, "undoped_seebeck_coefficient_by_axis_microvolt_per_K": {"best conducting": {"300 K": -121, "600 K": -93, "900 K": -81}, "second": {"300 K": -39, "600 K": 6, "900 K": 25}, "third": {"300 K": 361, "600 K": 288, "900 K": 267}}, "undoped_conductivity_over_relaxation_time_1e18_per_ohm_m_s": {"300 K": 0.31, "600 K": 2.4, "900 K": 5.7}, "undoped_conductivity_over_relaxation_time_by_axis_1e18_per_ohm_m_s": {"best conducting": {"300 K": 0.47, "600 K": 4.1, "900 K": 9.9}, "second": {"300 K": 0.29, "600 K": 2.1, "900 K": 4.7}, "third": {"300 K": 0.15, "600 K": 1.1, "900 K": 2.6}}, "undoped_carriers_of_each_sign_per_cm3": {"300 K": 1.9e+18, "600 K": 1.8e+19, "900 K": 4.9e+19}, "fermi_level_above_the_conduction_band_bottom_eV": {"300 K": [-0.04, 0.01, 0.11, 0.44], "600 K": [-0.03, -0.02, 0.09, 0.44], "900 K": [-0.02, -0.01, 0.07, 0.44]}, "conductivity_mass_in_electron_masses": {"300 K": [0.31, 0.32, 0.36, 0.71], "600 K": [0.37, 0.37, 0.4, 0.73], "900 K": [0.43, 0.43, 0.45, 0.75]}, "seebeck_mass_in_electron_masses": {"300 K": [0.65, 0.67, 0.71, 0.58], "600 K": [0.67, 0.67, 0.65, 0.53], "900 K": [0.63, 0.63, 0.62, 0.51]}, "highest_power_factor_over_relaxation_time_1e10_W_per_m_K2_s": {"300 K": 7.6, "600 K": 14, "900 K": 17}, "doping_at_that_power_factor_per_cm3": {"300 K": 5e+19, "600 K": 1e+20, "900 K": 3e+20}, "seebeck_coefficient_at_that_power_factor_microvolt_per_K": {"300 K": -136, "600 K": -128, "900 K": -107}, "gap_of_these_bands_eV": 0.11}, "structure": {"cell": {"a": 14.785, "b": 4.062, "c": 10.634, "beta": 135.46}, "sites": [["Y", "4i", 0.124, 0, 0.3079], ["Y", "4i", 0.1809, 0, 0.7024], ["Ag", "4i", 0.3574, 0, 0.1042], ["P", "4i", 0.1432, 0, 0.0467], ["P", "4i", 0.4653, 0, 0.5651], ["O", "4i", 0.2863, 0, 0.6257]], "relaxed_in": "r²SCAN", "starting_structure": "a guess, made by putting other elements into a structure that a learned potential had relaxed, and scaling its cell"}, "ground_state": {"method": "r²SCAN", "program": "dft", "energy_above_hull_meV_per_atom": 92, "magnetic_order": "none"}, "notes_on_the_results": {"notes": ["The undoped crystal's own electrons and holes change the coefficient by 10 μV/K or more up to 10¹⁹ per cm³ at 300 K, up to 10²⁰ at 600 K and up to 10²⁰ at 900 K, and the second set's often at heavier doping and lower temperature too. Those values hang on the gap, and on giving electrons and holes the same relaxation time. r²SCAN usually makes a gap too narrow. HSE06 gives these bands a gap of 0.35 eV.", "The bands have a gap of 0.11 eV, against a gap of 0.11 eV without spin–orbit coupling. A narrow gap or an overlap can change much with the method, and these results with it.", "Within 0.3 eV of their bottom, the conduction bands have minima at Γ (one valley).", "The undoped values hang on the gap, and the coefficient above all on the assumption that electrons and holes have the same relaxation time. At 900 K the two sets disagree even in its sign, so the bands alone don't settle it.", "The values without an axis are for grains of all orientations side by side. In so low a symmetry the axes are the conductivity's principal ones, which are found anew at each doping and temperature. It can conduct under 5% as well along the third as it does at best, so the coefficient there is of little use, and a few carriers of the other sign can set it.", "The remaining notes are on the crystal's structure and ground state.", "The crystal's relaxation moved far from the starting structure."]}, "run_times": {"this_property": ["r²SCAN+SOC single point with band energies, 4 runs (12 atoms, 81 k-points): from 18 s (bands at 55 k-points) to 57 s (bands at 194 k-points) on 16 vCPUs, summing to 2.0 min.", "BoltzTraP2, band interpolation and Boltzmann transport (12 atoms, 6 bands, 398 irreducible k-points): 16 s on 4 vCPUs (Intel Xeon).", "BoltzTraP2, band interpolation and search for valleys (12 atoms, 6 bands, 398 irreducible k-points): 13 s on 4 vCPUs (Intel Xeon).", "Together these used 34 vCPU-minutes."]}}